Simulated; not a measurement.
{"formula": "C11H14BrNO3S", "space_group": "P-1", "property": "band gap", "method": {"name": "HSE06, without phonons or spin–orbit coupling, but for the values that name the coupling", "program": "dft", "known_error": "In our tests on crystals of molecules or rare-gas atoms, HSE06's gap was 2 to 4.6 eV narrower than our G₀W₀'s and 3.8 narrower than one measured band gap, though 0.3 above one edge of absorption."}, "notes": ["Coordinates of k are in the reciprocal axes of the conventional cell."], "structure": {"cell": {"a": 5.792, "b": 10.788, "c": 10.788, "alpha": 67.94, "beta": 79.37, "gamma": 87.62}, "sites": [["C", "2i", 0.0023, 0.2049, 0.1658], ["C", "2i", 0.0132, 0.594, 0.7895], ["C", "2i", 0.0921, 0.2854, 0.221], ["C", "2i", 0.1525, 0.1705, 0.5964], ["C", "2i", 0.1921, 0.7539, 0.8966], ["C", "2i", 0.2079, 0.5518, 0.8514], ["C", "2i", 0.2993, 0.634, 0.9046], ["C", "2i", 0.4227, 0.7961, 0.5109], ["C", "2i", 0.4038, 0.1759, 0.6219], ["C", "2i", 0.4305, 0.285, 0.6774], ["C", "2i", 0.4522, 0.0397, 0.7245], ["H", "2i", 0.0199, 0.1529, 0.6879], ["H", "2i", 0.0865, 0.1119, 0.1718], ["H", "2i", 0.119, 0.2669, 0.5204], ["H", "2i", 0.1323, 0.0928, 0.5568], ["H", "2i", 0.2423, 0.2532, 0.2705], ["H", "2i", 0.191, 0.068, 0.8752], ["H", "2i", 0.2421, 0.7937, 0.4963], ["H", "2i", 0.2871, 0.4573, 0.858], ["H", "2i", 0.3001, 0.2743, 0.768], ["H", "2i", 0.4528, 0.6064, 0.9519], ["H", "2i", 0.4089, 0.3827, 0.5995], ["H", "2i", 0.3955, 0.7172, 0.2965], ["H", "2i", 0.4397, 0.8714, 0.5537], ["H", "2i", 0.459, 0.6986, 0.5841], ["O", "2i", 0.1167, 0.8647, 0.079], ["O", "2i", 0.4089, 0.0386, 0.3016], ["O", "2i", 0.5235, 0.8084, 0.003], ["N", "2i", 0.3173, 0.0066, 0.8538], ["S", "2i", 0.2977, 0.8539, 0.9721], ["Br", "2i", 0.117, 0.5166, 0.283]], "relaxed_in": "r²SCAN+rVV10", "starting_structure": "a measured one from the Crystallography Open Database"}, "values": {"band_gap_eV": 4.75, "gap_type": "indirect", "valence_top_at": "zone-boundary point k = (0.5, −0.5, 0)", "conduction_bottom_at": "zone-boundary point k = (0.5, 0, 0.5)", "least_direct_gap_eV": 4.81, "least_direct_gap_at": "zone-boundary point k = (0.5, 0, 0)", "band_gap_with_spin_orbit_eV": 4.74}, "ground_state": {"method": "r²SCAN+rVV10", "program": "dft", "energy_above_hull_meV_per_atom": 221, "band_gap_eV": 3.91, "magnetic_order": "none"}, "notes_on_the_results": {"notes": ["The gap with spin–orbit coupling is HSE06's, less the 0.01 eV that the coupling takes from the gap in r²SCAN on this structure.", "The remaining notes are on the crystal's structure and ground state.", "Its volume ends 8% smaller than in the measured structure from which it began. The calculation leaves out thermal and zero-point expansion."]}, "run_times": {"this_property": ["HSE06 single point with band energies (62 atoms, 12 k-points, bands at 4 k-points): 16 s on 32 vCPUs (AMD EPYC).", "r²SCAN single point, 2 runs (62 atoms): 12 s (16 k-points) and 29 s (72 k-points) on 16 vCPUs (Intel Xeon).", "r²SCAN single point with band energies, 3 runs (62 atoms, 16 k-points): from 7 s (bands at 15 k-points) to 37 s (bands at 82 k-points) on 16 vCPUs, summing to 76 s.", "r²SCAN+SOC single point with band energies (62 atoms, 16 k-points, with a search for the band edges over many further k-points): 59 s on 16 vCPUs (Intel Xeon).", "Together these used 55 vCPU-minutes.", "Of these, the runs added for a study of the band edges with spin–orbit coupling (methods run: r²SCAN, r²SCAN+SOC) used 47 vCPU-minutes.", "A calculation may also rest on runs that weren't added for it."]}}